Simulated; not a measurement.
{"material": "amorphous Si₇₀Al₁₅Sr₁₅ oxide", "nominal_atomic_percent": {"Al": 5.41, "O": 63.96, "Si": 25.23, "Sr": 5.41}, "how_its_cells_were_made": "The learned potential PET-MAD-S 1.6 cooled 6 melts of about 99 atoms (starting temperature 3900 to 4500 K) at 85 to 99 K/ps, with its pressure corrected to DFT's, to 45% of their starting temperature, and then to 300 K in a few ps. VASP, in r²SCAN+rVV10 without spin, then relaxed each glass's atoms and volume at 0 K. Springs kept the hot anions from pairing. So fast a quench leaves more disorder than a real glass has, and the composition may really crystallise or unmix.", "cell": "Number 6 of 6. One cell's values scatter about the glass's.", "atoms_in_the_cell": {"Al": 6, "O": 64, "Si": 25, "Sr": 5}, "structure": {"method": "A learned potential's quench, last relaxed in r²SCAN+rVV10 by our DFT code.", "cubic_cell_side_angstrom": 11.422, "positions_angstrom": {"Al": [[3.01, 4.26, 4.58], [9.42, 4.72, 0.65], [9.49, 2.66, 2.73], [1.11, 8.29, 2.68], [6.27, 1.23, 10.75], [3.43, 0.57, 10.15]], "O": [[10.06, 8.93, 4.92], [3.81, 2.23, 10.25], [11.1, 10.93, 5.8], [11.4, 1.9, 4.88], [6.23, 9.76, 0.83], [4.0, 10.45, 2.12], [8.31, 8.48, 2.03], [2.42, 5.55, 5.75], [2.43, 7.82, 8.84], [1.19, 9.25, 4.19], [5.77, 9.12, 4.95], [5.95, 4.89, 0.07], [10.28, 3.92, 3.64], [5.15, 0.13, 9.72], [9.13, 6.78, 4.03], [1.83, 3.84, 10.42], [1.21, 6.33, 10.56], [9.19, 1.27, 6.29], [4.68, 6.75, 7.81], [6.89, 2.59, 5.57], [6.7, 7.33, 0.13], [4.66, 0.15, 4.95], [8.51, 1.65, 3.74], [4.48, 6.67, 1.49], [1.59, 0.25, 2.11], [9.08, 6.17, 1.42], [7.82, 0.35, 10.61], [4.01, 4.51, 8.94], [8.33, 9.1, 10.81], [9.63, 10.54, 9.02], [9.01, 7.42, 6.73], [4.98, 1.77, 7.1], [7.23, 11.36, 5.42], [1.7, 9.18, 1.31], [4.7, 10.64, 7.34], [2.09, 0.33, 9.01], [2.29, 2.79, 8.1], [5.54, 4.46, 6.76], [2.6, 0.7, 6.49], [7.07, 10.1, 8.68], [11.39, 6.76, 5.62], [11.18, 7.88, 9.09], [0.17, 1.36, 7.5], [11.12, 4.46, 0.27], [4.18, 3.09, 5.06], [10.95, 11.2, 0.43], [6.79, 2.78, 10.16], [8.54, 4.8, 10.49], [4.76, 8.98, 9.27], [2.8, 10.9, 11.28], [4.36, 6.73, 10.4], [8.78, 3.23, 1.25], [2.21, 5.18, 1.24], [2.39, 7.17, 3.0], [0.12, 4.2, 6.0], [10.79, 1.74, 1.99], [0.93, 5.8, 7.93], [6.35, 11.03, 3.06], [5.52, 0.87, 0.84], [10.92, 7.8, 2.37], [3.9, 5.24, 3.46], [1.56, 3.7, 3.85], [6.57, 5.25, 9.0], [10.74, 10.79, 3.14]], "Si": [[1.03, 6.94, 9.08], [8.29, 10.44, 9.84], [3.01, 3.35, 9.45], [5.5, 10.94, 1.7], [4.2, 0.5, 6.44], [0.13, 3.49, 4.51], [7.94, 1.42, 5.18], [3.19, 6.0, 2.24], [0.89, 5.59, 6.31], [10.81, 1.08, 6.1], [5.38, 6.4, 0.2], [6.98, 4.35, 10.34], [5.4, 2.99, 6.06], [7.41, 8.68, 0.7], [1.2, 4.95, 11.41], [5.97, 10.64, 4.58], [1.77, 1.3, 7.76], [5.19, 5.21, 8.12], [4.02, 7.58, 9.09], [9.87, 7.34, 5.37], [2.54, 10.55, 1.41], [5.45, 10.31, 8.71], [11.22, 9.98, 4.45], [11.38, 0.25, 1.92], [9.4, 7.3, 2.49]], "Sr": [[9.9, 1.8, 11.04], [8.78, 9.94, 6.75], [3.97, 7.53, 4.95], [8.93, 6.93, 9.1], [0.56, 9.92, 10.2]]}}, "density": {"method": "The volume that VASP's r²SCAN+rVV10 gave after the learned potential's quench.", "known_error": "It was 4% from the measured density (root mean square) in 45 oxide glasses and dense films.", "g_per_cm3": 2.59}, "thermal_conductivity": {"method": "Calculated by the harmonic theory of Allen and Feldman, in r²SCAN+rVV10 without spin, by our plane-wave PAW DFT code. That relaxed the cell's atoms again at its volume, to 0.003 eV/Å, and found its force constants by perturbation theory, at 500 eV and Γ. They were interpolated to 4×4×4 wavevectors, with the long-ranged forces of the Born charges. A mode's diffusivity sums its couplings to the others by the heat flux, and we gave that sum's delta function a Gaussian's standard deviation of 1.4 meV, which is four spacings of the lower half of the modes. The modes have Bose–Einstein statistics, and the structure is frozen at every temperature. Anharmonicity, the long free paths of sound waves, any electrons' heat and a film's interfaces are left out.", "known_error": "It usually reads low, and it failed its check on films. For about 55 bulk oxide glasses at room temperature, it gave a median 0.8 of the measured value, and 0.65 to 1.1 for eight in ten. About a quarter of those were measured as diffusivities, which we multiplied by our own heat capacities. For 19 oxide and nitride films the median was 0.8 too, but that range was 0.5 to 1.6, and it predicted the changes between one laboratory's films no better than assuming none. In–Zn and In–Ga–Zn oxides read 0.45 to 0.75, and no oxide of Hf or Zr could be checked. Other temperatures are nearly unchecked, and the cold values can be much lower still, as Si₃N₄'s was at 100 K.", "at_300_k_w_per_m_k": 0.802, "along_x_y_and_z_at_300_k_w_per_m_k": [0.831, 0.841, 0.734], "by_temperature_w_per_m_k": {"100 K": 0.396, "150 K": 0.551, "200 K": 0.66, "250 K": 0.741, "300 K": 0.802, "400 K": 0.887, "500 K": 0.941, "600 K": 0.976}}, "dielectric_response": {"method": "Perturbation theory in r²SCAN+rVV10 by our DFT code, on a shifted 2×2×2 mesh, with the ions' part from the harmonic modes at Γ. One soft mode can dominate that part in a cell.", "known_error": "These weren't themselves checked against measurements. In 356 oxide cells both constants were a median 2% above those of a method in VASP, whose static constant erred by about 25% against measured oxides. That one was 1.6 to 1.8 times too high for five of nine films with much La or Zr, and only 0.4 to 0.6 of the four highest measured constants, those of Nb₂O₅, SrTa₂O₆, LaLuO₃ and a bismuth borate.", "electronic_dielectric_constant": 2.29, "static_dielectric_constant": 5.66, "mean_born_charges_e": {"Al": 2.62, "O": -1.66, "Si": 3.14, "Sr": 2.39}}, "run_times": ["r²SCAN+rVV10 relaxation, perturbation theory with a field and Allen–Feldman sums in our DFT code (100 atoms): 519 s on 16 vCPUs (Intel Xeon)."]}